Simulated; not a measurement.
{"formula": "K3NaCr2Br9", "space_group": "P-3m1", "property": "relaxed structure and formation energy", "method": {"name": "r²SCAN+U+rVV10 (U = 1 eV on Cr)", "program": "dft", "known_error": "On oxides and halides with a U in our tests, it missed measured formation enthalpies by 0.03 eV per atom and volumes by 2% on average. Its competing phases and elements may have used any of our builds. Put on one zero, their energies agreed within 0.13 meV per atom in nine of ten, but about one magnetic run in fifty ended in another state."}, "notes": ["A learned potential took the relaxation's first steps, and DFT finished it. No distortion of lower symmetry was looked for, except any that an order of spins or orbitals brings, so the crystal may be unstable against one.", "The hull is built from a list of measured and predicted phases of these elements, in the same method. Most of those were relaxed by a learned potential and then loosely by DFT, which in a few left the potential's cell as it was.", "The energies of the metals with a U, and of O₂, F₂ and Cl₂, each have a shift that is fitted to measured formation enthalpies.", "A label such as K1 counts that element's sites, in the structure's order.", "The formation energy is relative to bcc K, bcc Na, Cr's fitted energy and solid Br₂.", "Our list of phases has no other structure of this formula, so none was compared.", "In our tests on five chlorides and bromides, the gap in r²SCAN with a U was up to 1.5 eV too narrow.", "r²SCAN+U+rVV10 can choose the wrong magnetic order, or give one to a crystal that really has none."], "caution": "Some of these results are doubtful; see the notes after them.", "structure": {"cell": {"a": 7.432, "c": 9.195}, "sites": [["K", "1a", 0, 0, 0], ["K", "2d", "1/3", "2/3", 0.344], ["Na", "1b", 0, 0, 0.5], ["Cr", "2d", "1/3", "2/3", 0.8358], ["Br", "3e", 0.5, 0, 0], ["Br", "6i", 0.1724, 0.8276, 0.6813]], "relaxed_in": "r²SCAN+U+rVV10 (U = 1 eV on Cr)", "before_relaxation": {"source": "a calculated one from the Alexandria database", "space_group": "P-3m1", "cell": {"a": 7.532, "c": 9.432}, "sites": [["K", "1a", 0, 0, 0], ["K", "2d", "1/3", "2/3", 0.3269], ["Na", "1b", 0, 0, 0.5], ["Cr", "2d", "1/3", "2/3", 0.8362], ["Br", "3e", 0.5, 0, 0], ["Br", "6i", 0.1734, 0.8266, 0.6868]]}}, "values": {"formation_energy_eV_per_atom": -1.44, "energy_above_hull_meV_per_atom": 55, "band_gap_eV": 0.22, "gap_is_direct": true, "least_direct_gap_eV": 0.22, "density_g_per_cm3": 3.64, "volume_Å3_per_atom": 29.32, "magnetic_order": "ferromagnetic", "kind_of_order_is_decided_in_this_method": false, "net_moment_μB_per_formula_unit": 7.0, "dimensions_of_bonding": 3, "is_polar": false, "nearest_neighbours_Å": {"Cr–Br": 2.51, "Na–Br": 2.78, "K–Br": 3.68}, "neighbours": {"K1": "12 Br (6 at 3.68 and 6 at 3.72 Å) [KBr₁₂ cuboctahedron]", "K2": "12 Br (6 at 3.72, 3 at 3.73 and 3 at 3.82 Å) [KBr₁₂ cuboctahedron]", "Na": "6 Br at 2.78 Å [NaBr₆ octahedron]", "Cr": "6 Br (3 at 2.51 and 3 at 2.62 Å) [CrBr₆ octahedron]", "Br1": "2 Cr at 2.62 Å (180° apart) and 4 K (2 at 3.72 and 2 at 3.82 Å)", "Br2": "1 Cr at 2.51 Å, 1 Na at 2.78 Å and 4 K (1 at 3.68, 2 at 3.72 and 1 at 3.73 Å)"}, "lowest_mixture_of_other_formulas": [{"formula": "K3Cr2Br9", "space_group": "P6_3/mmc", "share_of_atoms": 0.467, "formation_energy_eV_per_atom": -1.422, "structure_is_by_analogy": true}, {"formula": "KCrBr3", "space_group": "Pnma", "share_of_atoms": 0.333, "formation_energy_eV_per_atom": -1.38, "structure_is_by_analogy": true}, {"formula": "NaBr", "space_group": "Fm-3m", "share_of_atoms": 0.133, "formation_energy_eV_per_atom": -1.8, "structure_is_from": "the Materials Project"}, {"formula": "KBr", "space_group": "Fm-3m", "share_of_atoms": 0.067, "formation_energy_eV_per_atom": -1.979, "structure_is_from": "the Materials Project"}], "energy_above_that_mixture_meV_per_atom": 55}, "notes_on_the_results": {"notes": ["Through its 6 Br, Na shares corners with 6 Cr. Through its 6 Br, Cr shares corners with 3 Na and 3 Cr (Cr–Br–Cr 180°). That count leaves out K.", "The magnetic order is undecided, since an order that lay near or below parallel spins in rougher runs has no final run on this structure.", "A distortion to a lower symmetry strains the crystal by up to 1.1% and shifts atoms by up to 0.06 Å, which is averaged out in the structure that is given. Before that averaging, Cr has 6 Br at 2.48 to 2.64 Å.", "Occupations of the d shells' natural orbitals, out of 1 for each spin, with U = 1 eV on Cr: Cr, majority 0.99 × 3, 0.70, 0.37 and minority 0.19, 0.16, 0.06 × 3.", "The electrons with a U may settle in several states, and this is the lowest that a search found in this cell.", "The band gap is direct, at L. Both edges of the gap belong to the majority spin."]}, "run_times": {"relaxation_and_ground_state": ["The learned potential PET-OMat, first guess at the structure, which DFT may not use (15 atoms): 9 s on 4 vCPUs (AMD EPYC).", "r²SCAN+U+rVV10 single point (15 atoms, 18 k-points, spin-polarised): 86 s on 4 vCPUs (Intel Xeon).", "r²SCAN+U+rVV10 search for the lowest filling of the orbitals, 3 runs (15 atoms, spin-polarised, light settings): from 45 s to 3.4 min (both of those: 9 k-points) on 4 vCPUs (Intel Xeon), summing to 5.0 min.", "r²SCAN+U+rVV10 search for the lowest filling of the orbitals (30 atoms, 4 k-points, spin-polarised, light settings): 31 s on 16 vCPUs (Intel Xeon).", "r²SCAN+U+rVV10 single point, 7 runs (15 atoms, 18 k-points, spin-polarised): 29 to 53 s each on 4 vCPUs (Intel Xeon), summing to 4.3 min.", "r²SCAN+U+rVV10 single point, 24 runs (spin-polarised): from 9 s (15 atoms, 48 k-points, light settings) to 49 s (60 atoms, 12 k-points, light settings) on 16 vCPUs (Intel Xeon), summing to 8.8 min.", "r²SCAN+U+rVV10 relaxation, 14 runs (spin-polarised): from 18 s (15 atoms, 48 k-points, 2 steps) to 5.9 min (30 atoms, 144 k-points, 3 steps) on 16 vCPUs (Intel Xeon), summing to 25 min.", "r²SCAN+U+rVV10 single point with band energies, 3 runs (15 atoms, 100 k-points, spin-polarised): from 41 s (bands at 98 k-points) to 1.9 min (bands at 45 k-points) on 16 vCPUs (Intel Xeon), summing to 3.3 min.", "Together these used 11 vCPU-hours."]}}